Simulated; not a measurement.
{"formula": "BiAsO4", "space_group": "I4_1/a", "property": "dielectric response", "method": {"name": "r²SCAN perturbation theory, at 0 K", "program": "dft", "known_error": "In our tests of r²SCAN on salts of Pb or Bi, without spin–orbit coupling, the static permittivity was typically 17% from the measured one and up to 68% (12 crystals), and no electronic permittivity under 10 was compared with a measurement."}, "notes": ["The indices and the reflectance, at normal incidence, hold well below the gap and above the vibrations, and the polarisability is by Clausius and Mossotti's relation. A single permittivity is a mean over directions, and the single index and the reflectance follow from the mean electronic permittivity. The principal indices are listed lowest first, and the birefringence is their spread.", "Tensors have x along a and y in the plane of a and b, and a Born tensor is that of the atom at its site's listed position, with a row for each direction of the field.", "The listed frequencies are harmonic, at Γ and transverse, with each degenerate set given once. Stability away from Γ wasn't calculated.", "The remaining notes are on the crystal's structure and ground state.", "With spin–orbit coupling a gap in r²SCAN is usually too narrow, so it needn't be nearer the real one than the gap without."], "values": {"static_permittivity": 33.2, "electronic_permittivity": 4.97, "ionic_permittivity": 28.3, "refractive_index": 2.23, "principal_refractive_indices": [2.206, 2.242, 2.242], "birefringence": 0.037, "reflectance_below_the_gap": 0.145, "electronic_polarisability_Å3_per_formula_unit": 10.3, "static_permittivity_tensor": [[27.9, 0, 0], [0, 27.9, 0], [0, 0, 44.0]], "electronic_permittivity_tensor": [[5.03, 0, 0], [0, 5.03, 0], [0, 0, 4.86]], "born_charges_e": [{"site": "Bi", "mean": 5.23, "tensor": [[5.13, -0.02, 0], [0.02, 5.13, 0], [0, 0, 5.44]]}, {"site": "As", "mean": 4.29, "tensor": [[4.66, 0.05, 0], [-0.05, 4.66, 0], [0, 0, 3.56]]}, {"site": "O", "mean": -2.38, "tensor": [[-2.31, 0.88, 0.15], [0.89, -2.59, 0.69], [-0.05, 0.73, -2.25]]}], "infrared_active_frequencies_cm-1": [79, 121, 183, 293, 368, 439, 740, 743], "permittivity_that_each_adds": [11.7, 11.0, 1.8, 0.63, 1.5, 0.43, 0.29, 0.93], "other_optical_frequencies_cm-1": [77, 103, 157, 162, 226, 259, 263, 355, 366, 411, 454, 456, 719, 752, 801, 808], "highest_polar_longitudinal_frequency_cm-1": 861}, "measured": ["Measured: refractive index 2.2 (β, at 589 nm, only one index listed).", "Measured: refractive index 2.2 (tetrarooseveltite, scheelite type, at 589 nm, mean index)."], "structure": {"origin_choice": 2, "cell": {"a": 5.096, "c": 11.702}, "sites": [["Bi", "4a", 0, 0.25, 0.125], ["As", "4b", 0, 0.25, 0.625], ["O", "16f", 0.14, 0.0044, 0.7023]], "relaxed_in": "r²SCAN", "starting_structure": "a calculated one from the Materials Project"}, "ground_state": {"method": "r²SCAN", "program": "dft", "energy_above_hull_meV_per_atom": 0, "magnetic_order": "none"}, "notes_on_the_results": {"notes": ["Of the 28.3 that the ions add to the mean permittivity, 11.7 comes from the vibration at 79 cm⁻¹ (kinetic energy 40% Bi, 34% As and 26% O) and 11.0 from that at 121 cm⁻¹ (53% O, 32% Bi and 15% As). The polar vibrations' mean frequency, weighted by what each adds and taken over inverse squares, is 102 cm⁻¹.", "The lowest optical vibration's kinetic energy is 95% Bi, and the highest one's 100% O.", "The structure's symmetry forbids piezoelectricity.", "The remaining notes are on the crystal's structure and ground state.", "Without spin–orbit coupling, a wide gap in r²SCAN of an oxide of Bi is typically within about 10% of the measured edge of absorption."]}, "run_times": {"this_property": ["r²SCAN DFPT Γ-point phonons, permittivity and Born charges with their ground state (12 atoms, 75 k-points, further k-points of its own for the field's response): 19 s on 16 vCPUs (AMD EPYC)."]}}